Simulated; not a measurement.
{"formula": "Ca2La3YTe6", "space_group": "C2/m", "property": "relaxed structure and formation energy", "method": {"name": "r²SCAN+rVV10", "program": "dft"}, "notes": ["A learned potential took the relaxation's first steps, and DFT finished it. No distortion of lower symmetry was looked for, except any that an order of spins or orbitals brings, so the crystal may be unstable against one.", "The values with spin–orbit coupling rest on a further run, with no atom moved. All the others leave it out.", "The hull is built from a list of measured and predicted phases of these elements, in the same method. Most of those were relaxed by a learned potential and then loosely by DFT, which in a few left the potential's cell as it was.", "In our tests the cohesive energies of 22 transition metals missed by 0.4 eV per atom on average, and a compound carries its elements' errors in proportion.", "The states at the Fermi level are averaged over about 0.1 eV.", "A label such as La1 counts that element's sites, in the structure's order.", "The formation energy is relative to fcc Ca, double hcp La, hcp Y (ferromagnetic in r²SCAN+rVV10, unlike the real metal; the moments lower that metal by about 40 meV per Y atom) and trigonal Te.", "Our list of phases has no other structure of this formula, so none was compared."], "values": {"formation_energy_eV_per_atom": -1.795, "energy_above_hull_meV_per_atom": 31, "cohesive_energy_eV_per_atom": 4.84, "band_gap_eV": 0.0, "states_at_fermi_level_per_eV_per_atom": 0.5, "unenhanced_sommerfeld_coefficient_mJ_per_K2_per_mol_of_atoms": 1.17, "density_g_per_cm3": 5.83, "volume_Å3_per_atom": 32.1, "magnetic_order": "none", "formation_energy_with_spin_orbit_eV_per_atom": -1.788, "band_gap_with_spin_orbit_eV": 0.0, "states_at_fermi_level_with_spin_orbit_per_eV_per_atom": 0.5, "dimensions_of_bonding": 3, "is_polar": false, "nearest_neighbours_Å": {"Y–Te": 3.09, "Ca–Te": 3.12, "La–Te": 3.23}, "neighbours": {"Ca": "6 Te (4 at 3.12 and 2 at 3.14 Å) [CaTe₆ octahedron]", "La1": "6 Te at 3.24 Å [LaTe₆ octahedron, angles 86 to 94°]", "La2": "6 Te (2 at 3.23, 2 at 3.24 and 2 at 3.25 Å) [LaTe₆ octahedron, angles 86 to 94°]", "Y": "6 Te (4 at 3.09 and 2 at 3.11 Å) [YTe₆ octahedron]", "Te1": "1 Y at 3.11 Å, 2 Ca at 3.14 Å and 3 La (1 at 3.24 and 2 at 3.25 Å)", "Te2": "1 Y at 3.09 Å, 2 Ca at 3.12 Å and 3 La (1 at 3.23 and 2 at 3.24 Å)"}, "lowest_mixture_of_other_formulas": [{"formula": "LaTe", "space_group": "Fm-3m", "share_of_atoms": 0.5, "formation_energy_eV_per_atom": -1.842, "structure_is_from": "the Materials Project"}, {"formula": "CaTe", "space_group": "Fm-3m", "share_of_atoms": 0.333, "formation_energy_eV_per_atom": -1.927, "structure_is_from": "the Materials Project"}, {"formula": "YTe", "space_group": "P6_3/mmc", "share_of_atoms": 0.167, "formation_energy_eV_per_atom": -1.578, "structure_is_by_analogy": true}], "energy_above_that_mixture_meV_per_atom": 31}, "structure": {"cell": {"a": 7.751, "b": 13.421, "c": 7.842, "beta": 109.23}, "sites": [["Ca", "4g", 0, 0.1663, 0], ["La", "2c", 0, 0, 0.5], ["La", "4h", 0, 0.3299, 0.5], ["Y", "2b", 0, 0.5, 0], ["Te", "4i", 0.2492, 0, 0.2392], ["Te", "8j", 0.2434, 0.3347, 0.2343]], "relaxed_in": "r²SCAN+rVV10", "before_relaxation": {"source": "a calculated one from the Alexandria database", "space_group": "C2/m", "cell": {"a": 7.782, "b": 13.483, "c": 7.897, "beta": 109.21}, "sites": [["Ca", "4g", 0, 0.166, 0], ["La", "2c", 0, 0, 0.5], ["La", "4h", 0, 0.3297, 0.5], ["Y", "2b", 0, 0.5, 0], ["Te", "4i", 0.2502, 0, 0.2407], ["Te", "8j", 0.2436, 0.3348, 0.2353]]}}, "notes_on_the_results": {"notes": ["Through its 6 Te, Ca shares edges with 3 Ca, 6 La and 3 Y, and corners with 6 La. Through its 6 Te, each La shares edges with 4 Ca, 6 La and 2 Y, and corners with 4 Ca and 2 Y. Through its 6 Te, Y shares edges with 6 Ca and 6 La, and corners with 6 La.", "The YTe in the mixture lies 35 meV per atom below a measured form, which is in space group Fm-3m (COD 9008769).", "No lower state came from starting with parallel or opposed spins. The first, coarse run had moments, which died in the relaxation."], "on_the_method": {"known_error": "On compounds with a large volume per atom in our tests, it missed measured formation enthalpies by 0.06 eV per atom and volumes by 1.7% on average. Its competing phases and elements may have used any of our builds. Put on one zero, their energies agreed within 0.13 meV per atom in nine of ten, but about one magnetic run in fifty ended in another state."}}, "run_times": {"relaxation_and_ground_state": ["The learned potential PET-MAD, first guess at the structure, which DFT may not use (12 atoms): 11 s on 4 vCPUs (Intel Xeon).", "r²SCAN+rVV10 single point (12 atoms, 3×3×3 k-mesh, spin-polarised): 40 s on 4 vCPUs (Intel Xeon).", "r²SCAN+rVV10 single point, 11 runs: from 9 s (12 atoms, 100 k-points, light settings) to 49 s (24 atoms, 50 k-points, spin-polarised, light settings) on 16 vCPUs (Intel Xeon), summing to 4.7 min.", "r²SCAN+rVV10 relaxation, 2 runs (12 atoms, 108 k-points, spin-polarised, 4 steps): 41 to 83 s each on 16 vCPUs (Intel Xeon).", "r²SCAN+rVV10 single point with band energies (12 atoms, 5×5×5 k-mesh, bands at 189 k-points): 34 s on 16 vCPUs (Intel Xeon).", "r²SCAN+rVV10 single point with density of states (12 atoms, 63 k-points, 504-point k-mesh for the density of states): 62 s on 16 vCPUs (Intel Xeon).", "r²SCAN+rVV10+SOC single point with density of states (12 atoms, 63 k-points, 504-point k-mesh for the density of states): 2.7 min on 16 vCPUs (Intel Xeon).", "Together these used 3.0 vCPU-hours."]}}